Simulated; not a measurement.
{"material": "Ba₀.₅Sr₀.₅HfO₃/BiInO₃ on BaZrO₃(001)", "family": "junctions of perovskite oxides", "design": {"substrate": "BaZrO3", "face": "001", "first": "Ba0.5Sr0.5HfO3", "second": "BiInO3"}, "junction": "Ba₀.₅Sr₀.₅HfO₃/BiInO₃ on BaZrO₃(001)", "structure": "perovskite", "substrate": "BaZrO₃", "face": "(001)", "method": {"program": "dft", "version": "0.2.0 for most permittivities and relaxations of superlattices", "settings": "PAW at 520 eV. Each layer is relaxed in r²SCAN as a strained bulk crystal. Its band edges are those of a dielectric-dependent hybrid, which is PBE0 with its share of exact exchange set once to the inverse of the layer's electronic permittivity in r²SCAN. r²SCAN adds the shifts from a finer k-mesh and from spin–orbit coupling. The potentials at the atoms of an r²SCAN superlattice line up the two layers, whose middles are held while the interfaces relax, and the barriers are the mean of its two interfaces'."}, "check_against_measurements": {"summary": "The barrier for holes was compared with five measured junctions (Schafranek et al., 2011; Treske et al., 2015; Baniecki et al., 2017; Kim et al., 2019; Hoffmann et al., 2026), which are too few for a verdict. Two of the five are photoemission values that their authors think 0.3 and 0.4 eV too small, and two more junctions were left out since laboratories disagree. Its mean error was 0.58 eV in a value, more than the measured values' mean size of 0.34 eV, and 0.43 eV in a change between two junctions, which beats predicting no change (0.73 eV) only through one of the five. Two barriers calculated as 1.1 eV were measured as 0.16 and 0.30 eV, and one calculated as −0.54 eV as 0.15 eV. HSE06, which hadn't been chosen beforehand, did better on the same five, with 0.37 eV in a value and 0.16 eV in a change. The barrier for electrons did worse than predicting no change, with a mean error of 1.2 eV on six junctions, whose values were derived from valence offsets and gaps, or from tunnelling fits that their authors call underestimates (Kim et al., 2017 and 2019; Cho et al., 2021). Alloys and the gaps are unchecked.", "properties": {"barrier for holes": {"bar": "missed, with too few cases, an error in a change of 0.43 eV, against a bar of 0.35 and 0.73 for predicting no change, and an error in a value of 0.58 eV, against a bar of 0.17", "least_change_taken_as_resolved": "0.75 eV"}}, "failed": {"barrier for electrons": "an error in a change of 0.83 eV, against a bar of 0.13 and 0.27 for predicting no change"}}, "warnings": "An alloy is one small ordered cell, the interfaces are undoped, and the atoms don't vibrate. Whether a layer could be grown, or would relax its strain, separate or take another structure, is untested. Each bulk layer keeps a centre of inversion, so a ferroelectric is calculated unpolarised. The superlattice's free planes can polarise. In five junctions with a titanate, barring their moves in the plane changed the r²SCAN line-up by up to 0.05 eV. Relaxed in the DFT code's r²SCAN, eleven alloys' lattice constants lay from 0.1% below to 0.8% above the interpolated ones, so an alloy's strains can be out by that much. Two B cations in equal amounts are in rock-salt order, whose gap may be far from a random alloy's. The layers share an AO plane at one interface and a BO₂ plane at the other, and the barriers are the mean of the two. Those planes leave no charge even where the cations' valences differ, so any electron gas is left out.", "definitions": "The barrier for electrons is the second layer's conduction edge less the first's, and that for holes is the first's valence edge less the second's. Of the four methods, the last is the result, and the only one that the check against measurements speaks of. The substrate only sets the lattice in the plane. Strain is positive under tension, against a lattice that in an alloy is interpolated linearly between calculated ones.", "barriers_from_the_first_layer_into_the_second_eV": {"r²SCAN": {"electrons": -1.117, "holes": -0.39}, "HSE06": {"electrons": -1.22, "holes": -0.62}, "dielectric-dependent hybrid": {"electrons": -1.44, "holes": -0.931}, "that hybrid with spin–orbit coupling": {"electrons": -1.734, "holes": -0.909}}, "calculated_alignment": "straddling (type I)", "layers": [{"material": "Ba₀.₅Sr₀.₅HfO₃", "is_an_ordered_model_of_an_alloy": true, "strains_along_the_cell_vectors_in_the_plane_percent": [1.76, 1.76], "principal_strains_in_the_plane_percent": [1.76, 1.76], "strain_along_the_growth_percent": -0.91, "mean_bonds_A": {"Hf–O": 2.099}, "mean_B_O_B_angles_degrees": {"in the plane": 170.5, "across the plane": 163.1}, "electronic_permittivity_r2scan": 4.21, "share_of_exact_exchange": 0.238, "orbitals_of_the_edges_r2scan": {"valence": {"O 2p": 0.996}, "conduction": {"O 2p": 0.016, "Hf 5d": 0.981}}, "gap_eV": {"r²SCAN": 4.316, "HSE06": 5.324, "dielectric-dependent hybrid": 5.969, "that hybrid with spin–orbit coupling": 5.913}, "structure_before_relaxing_A": {"symbols": ["O", "O", "O", "O", "O", "O", "O", "O", "O", "O", "O", "O", "Hf", "Hf", "Hf", "Hf", "Ba", "Sr", "Ba", "Sr"], "cell": [[5.947, 0.0, 0.0], [0.0, 5.947, 0.0], [0.0, 0.0, 8.177822]], "positions": [[1.338075, 1.635425, -0.204462], [4.311575, 1.338075, 0.204462], [1.635425, 4.608925, -0.204462], [4.608925, 4.311575, 0.204462], [0.297326, 0.0, 2.044456], [2.676174, 2.9735, 2.044456], [1.338075, 1.635425, 4.293373], [4.311575, 1.338075, 3.884449], [1.635425, 4.608925, 4.293373], [4.608925, 4.311575, 3.884449], [-0.297326, 0.0, 6.133367], [3.270826, 2.9735, 6.133367], [0.0, 0.0, 0.0], [2.9735, 2.9735, 0.0], [0.0, 0.0, 4.088911], [2.9735, 2.9735, 4.088911], [2.9735, 0.0, 2.044456], [0.0, 2.9735, 2.044456], [2.9735, 0.0, 6.133367], [0.0, 2.9735, 6.133367]]}, "structure_after_relaxing_A": {"symbols": ["O", "O", "O", "O", "O", "O", "O", "O", "O", "O", "O", "O", "Hf", "Hf", "Hf", "Hf", "Ba", "Sr", "Ba", "Sr"], "cell": [[5.947, 0.0, 0.0], [0.0, 5.947, 0.0], [0.0, 0.0, 8.188842]], "positions": [[1.413156, 1.56048, 7.916628], [4.422019, 1.448483, 0.024178], [1.524981, 4.498517, 8.164664], [4.533844, 4.38652, 0.272214], [0.192186, 0.229825, 2.047211], [2.711876, 2.813059, 2.047211], [1.413156, 1.56048, 4.366635], [4.422019, 1.448483, 4.070243], [1.524981, 4.498517, 4.118599], [4.533844, 4.38652, 3.822207], [5.754814, -0.229825, 6.141632], [3.235124, 3.133941, 6.141632], [0.0, -0.0, 0.0], [2.9735, 2.9735, 0.0], [0.0, -0.0, 4.094421], [2.9735, 2.9735, 4.094421], [2.986023, -0.013843, 2.047211], [0.031465, 2.928679, 2.047211], [2.960977, 0.013843, 6.141632], [-0.031465, 3.018321, 6.141632]]}}, {"material": "BiInO₃", "is_an_ordered_model_of_an_alloy": false, "strains_along_the_cell_vectors_in_the_plane_percent": [2.68, 2.68], "principal_strains_in_the_plane_percent": [2.68, 2.68], "strain_along_the_growth_percent": -2.87, "mean_bonds_A": {"In–O": 2.208}, "mean_B_O_B_angles_degrees": {"in the plane": 140.7, "across the plane": 134.3}, "electronic_permittivity_r2scan": 5.82, "share_of_exact_exchange": 0.172, "orbitals_of_the_edges_r2scan": {"valence": {"O 2p": 0.781, "In 4d": 0.005, "Bi 6s": 0.194, "Bi 6p": 0.018}, "conduction": {"O 2s": 0.154, "O 2p": 0.068, "In 5s": 0.311, "In 5p": 0.052, "Bi 6s": 0.017, "Bi 6p": 0.398}}, "gap_eV": {"r²SCAN": 2.809, "HSE06": 3.484, "dielectric-dependent hybrid": 3.597, "that hybrid with spin–orbit coupling": 3.269}, "structure_before_relaxing_A": {"symbols": ["O", "O", "O", "O", "O", "O", "O", "O", "O", "O", "O", "O", "In", "In", "In", "In", "Bi", "Bi", "Bi", "Bi"], "cell": [[5.947, 0.0, 0.0], [0.0, 5.947, 0.0], [0.0, 0.0, 8.062232]], "positions": [[1.338075, 1.635425, -0.201559], [4.311575, 1.338075, 0.201559], [1.635425, 4.608925, -0.201559], [4.608925, 4.311575, 0.201559], [0.297345, 0.0, 2.015558], [2.676155, 2.9735, 2.015558], [1.338075, 1.635425, 4.232675], [4.311575, 1.338075, 3.829557], [1.635425, 4.608925, 4.232675], [4.608925, 4.311575, 3.829557], [-0.297345, 0.0, 6.046674], [3.270845, 2.9735, 6.046674], [0.0, 0.0, 0.0], [2.9735, 2.9735, 0.0], [0.0, 0.0, 4.031116], [2.9735, 2.9735, 4.031116], [2.9735, 0.0, 2.015558], [0.0, 2.9735, 2.015558], [2.9735, 0.0, 6.046674], [0.0, 2.9735, 6.046674]]}, "structure_after_relaxing_A": {"symbols": ["O", "O", "O", "O", "O", "O", "O", "O", "O", "O", "O", "O", "In", "In", "In", "In", "Bi", "Bi", "Bi", "Bi"], "cell": [[5.947, 0.0, 0.0], [0.0, 5.947, 0.0], [0.0, 0.0, 7.955744]], "positions": [[1.030919, 1.872322, 7.497279], [4.004419, 1.101178, 0.458466], [1.942581, 4.845822, 7.497279], [4.916081, 4.074678, 0.458466], [0.801271, 0.243866, 1.988936], [2.172229, 3.217366, 1.988936], [1.030919, 1.872322, 4.436338], [4.004419, 1.101178, 3.519406], [1.942581, 4.845822, 4.436338], [4.916081, 4.074678, 3.519406], [5.145729, -0.243866, 5.966808], [3.774771, 2.729634, 5.966808], [0.0, 0.0, -0.0], [2.9735, 2.9735, -0.0], [0.0, 0.0, 3.977872], [2.9735, 2.9735, 3.977872], [2.999707, -0.211147, 1.988936], [-0.026207, 2.762353, 1.988936], [2.947293, 0.211147, 5.966808], [0.026207, 3.184647, 5.966808]]}}], "superlattice": {"thicknesses_A": {"Ba₀.₅Sr₀.₅HfO₃": 22.5, "BiInO₃": 25.9}, "atoms_held": [1, 3, 6, 8, 11, 14, 17, 20, 23, 26, 29, 31, 34, 36, 39, 42, 45, 48, 51, 53, 56, 59, 63, 66, 70, 73, 76, 79, 82, 85, 89, 92, 95, 98, 102, 105, 108, 111, 115, 118], "structure_before_relaxing_A": {"symbols": ["O", "O", "O", "O", "O", "O", "O", "O", "O", "O", "O", "O", "O", "O", "O", "O", "O", "O", "O", "O", "O", "O", "O", "O", "O", "O", "O", "O", "O", "O", "O", "O", "O", "Hf", "Hf", "Hf", "Hf", "Hf", "Hf", "Hf", "Hf", "Hf", "Hf", "Hf", "Ba", "Ba", "Ba", "Sr", "Sr", "Sr", "Ba", "Ba", "Sr", "Sr", "Sr", "O", "O", "O", "O", "O", "O", "O", "O", "O", "O", "O", "O", "O", "O", "O", "O", "O", "O", "O", "O", "O", "O", "O", "O", "O", "O", "O", "O", "O", "O", "O", "O", "O", "O", "O", "O", "O", "O", "O", "In", "In", "In", "In", "In", "In", "In", "In", "In", "In", "In", "In", "In", "Bi", "Bi", "Bi", "Bi", "Bi", "Bi", "Bi", "Bi", "Bi", "Bi", "Bi", "Bi", "Bi"], "cell": [[5.947, 0.0, 0.0], [0.0, 5.947, 0.0], [0.0, 0.0, 48.375484]], "positions": [[1.413156, 1.56048, 48.103269], [1.413156, 1.56048, 7.916628], [1.413156, 1.56048, 16.10547], [4.422019, 1.448483, 8.21302], [4.422019, 1.448483, 16.401862], [1.524981, 4.498517, 48.351305], [1.524981, 4.498517, 8.164664], [1.524981, 4.498517, 16.353506], [4.533844, 4.38652, 8.461056], [4.533844, 4.38652, 16.649898], [0.192186, 0.229825, 2.047211], [0.192186, 0.229825, 10.236053], [0.192186, 0.229825, 18.424895], [2.711876, 2.813059, 2.047211], [2.711876, 2.813059, 10.236053], [2.711876, 2.813059, 18.424895], [1.413156, 1.56048, 4.366635], [1.413156, 1.56048, 12.555477], [1.413156, 1.56048, 20.744319], [4.422019, 1.448483, 4.070243], [4.422019, 1.448483, 12.259085], [4.422019, 1.448483, 20.447927], [1.524981, 4.498517, 4.118599], [1.524981, 4.498517, 12.307441], [1.524981, 4.498517, 20.496283], [4.533844, 4.38652, 3.822207], [4.533844, 4.38652, 12.011049], [4.533844, 4.38652, 20.199891], [5.754814, 5.717175, 6.141632], [5.754814, 5.717175, 14.330474], [3.235124, 3.133941, 6.141632], [3.235124, 3.133941, 14.330474], [3.235124, 3.133941, 22.519316], [-0.0, -0.0, -0.0], [-0.0, -0.0, 8.188842], [-0.0, -0.0, 16.377684], [2.9735, 2.9735, 8.188842], [2.9735, 2.9735, 16.377684], [-0.0, -0.0, 4.094421], [-0.0, -0.0, 12.283263], [-0.0, -0.0, 20.472105], [2.9735, 2.9735, 4.094421], [2.9735, 2.9735, 12.283263], [2.9735, 2.9735, 20.472105], [2.986023, 5.933157, 2.047211], [2.986023, 5.933157, 10.236053], [2.986023, 5.933157, 18.424895], [0.031465, 2.928679, 2.047211], [0.031465, 2.928679, 10.236053], [0.031465, 2.928679, 18.424895], [2.960977, 0.013843, 6.141632], [2.960977, 0.013843, 14.330474], [5.915535, 3.018321, 6.141632], [5.915535, 3.018321, 14.330474], [5.915535, 3.018321, 22.519316], [1.030919, 1.872322, 24.049786], [1.030919, 1.872322, 32.00553], [1.030919, 1.872322, 39.961274], [4.004419, 1.101178, 24.966717], [4.004419, 1.101178, 32.922461], [4.004419, 1.101178, 40.878205], [4.004419, 1.101178, 0.458466], [1.942581, 4.845822, 24.049786], [1.942581, 4.845822, 32.00553], [1.942581, 4.845822, 39.961274], [4.916081, 4.074678, 24.966717], [4.916081, 4.074678, 32.922461], [4.916081, 4.074678, 40.878205], [4.916081, 4.074678, 0.458466], [0.801271, 0.243866, 26.497187], [0.801271, 0.243866, 34.452931], [0.801271, 0.243866, 42.408675], [2.172229, 3.217366, 26.497187], [2.172229, 3.217366, 34.452931], [2.172229, 3.217366, 42.408675], [1.030919, 1.872322, 28.944589], [1.030919, 1.872322, 36.900333], [1.030919, 1.872322, 44.856077], [4.004419, 1.101178, 28.027657], [4.004419, 1.101178, 35.983401], [4.004419, 1.101178, 43.939145], [1.942581, 4.845822, 28.944589], [1.942581, 4.845822, 36.900333], [1.942581, 4.845822, 44.856077], [4.916081, 4.074678, 28.027657], [4.916081, 4.074678, 35.983401], [4.916081, 4.074678, 43.939145], [5.145729, 5.703134, 22.519315], [5.145729, 5.703134, 30.475059], [5.145729, 5.703134, 38.430803], [5.145729, 5.703134, 46.386547], [3.774771, 2.729634, 30.475059], [3.774771, 2.729634, 38.430803], [3.774771, 2.729634, 46.386547], [-0.0, -0.0, 24.508251], [-0.0, -0.0, 32.463995], [-0.0, -0.0, 40.419739], [2.9735, 2.9735, 24.508251], [2.9735, 2.9735, 32.463995], [2.9735, 2.9735, 40.419739], [2.9735, 2.9735, -0.0], [-0.0, -0.0, 28.486123], [-0.0, -0.0, 36.441867], [-0.0, -0.0, 44.397611], [2.9735, 2.9735, 28.486123], [2.9735, 2.9735, 36.441867], [2.9735, 2.9735, 44.397611], [2.999707, 5.735853, 26.497187], [2.999707, 5.735853, 34.452931], [2.999707, 5.735853, 42.408675], [5.920793, 2.762353, 26.497187], [5.920793, 2.762353, 34.452931], [5.920793, 2.762353, 42.408675], [2.947293, 0.211147, 22.519315], [2.947293, 0.211147, 30.475059], [2.947293, 0.211147, 38.430803], [2.947293, 0.211147, 46.386547], [0.026207, 3.184647, 30.475059], [0.026207, 3.184647, 38.430803], [0.026207, 3.184647, 46.386547]]}, "structure_after_relaxing_A": {"symbols": ["O", "O", "O", "O", "O", "O", "O", "O", "O", "O", "O", "O", "O", "O", "O", "O", "O", "O", "O", "O", "O", "O", "O", "O", "O", "O", "O", "O", "O", "O", "O", "O", "O", "Hf", "Hf", "Hf", "Hf", "Hf", "Hf", "Hf", "Hf", "Hf", "Hf", "Hf", "Ba", "Ba", "Ba", "Sr", "Sr", "Sr", "Ba", "Ba", "Sr", "Sr", "Sr", "O", "O", "O", "O", "O", "O", "O", "O", "O", "O", "O", "O", "O", "O", "O", "O", "O", "O", "O", "O", "O", "O", "O", "O", "O", "O", "O", "O", "O", "O", "O", "O", "O", "O", "O", "O", "O", "O", "O", "In", "In", "In", "In", "In", "In", "In", "In", "In", "In", "In", "In", "In", "Bi", "Bi", "Bi", "Bi", "Bi", "Bi", "Bi", "Bi", "Bi", "Bi", "Bi", "Bi", "Bi"], "cell": [[5.947, 0.0, 0.0], [0.0, 5.947, 0.0], [0.0, 0.0, 48.375484]], "positions": [[1.075602, 1.698298, 48.081384], [1.413156, 1.56048, 7.916628], [1.415868, 1.538293, 16.087909], [4.422019, 1.448483, 8.21302], [4.432262, 1.452193, 16.42821], [1.534741, 4.555764, 47.96734], [1.524981, 4.498517, 8.164664], [1.505346, 4.466977, 16.303071], [4.533844, 4.38652, 8.461056], [4.509801, 4.384825, 16.64282], [0.273254, 0.085721, 2.050861], [0.192186, 0.229825, 10.236053], [0.261073, 0.136985, 18.408057], [2.549145, 2.902535, 2.099774], [2.711876, 2.813059, 10.236053], [2.644925, 2.786472, 18.406598], [1.401672, 1.488468, 4.371952], [1.413156, 1.56048, 12.555477], [1.509896, 1.420324, 20.780396], [4.411973, 1.409777, 3.986849], [4.422019, 1.448483, 12.259085], [4.540726, 1.50706, 20.240022], [1.46489, 4.423067, 4.26084], [1.524981, 4.498517, 12.307441], [1.445812, 4.35272, 20.526138], [4.492432, 4.353751, 3.854574], [4.533844, 4.38652, 12.011049], [4.501451, 4.368909, 20.11384], [5.706455, 5.737316, 6.152372], [5.754814, 5.717175, 14.330474], [3.252922, 3.077928, 6.146956], [3.235124, 3.133941, 14.330474], [3.411719, 2.739467, 22.447958], [-0.099145, -0.072715, 0.038891], [0.0, 0.0, 8.188842], [-0.002068, -0.013114, 16.377582], [2.9735, 2.9735, 8.188842], [2.959118, 2.969534, 16.365601], [-0.019798, -0.072402, 4.116932], [0.0, 0.0, 12.283263], [-0.034066, -0.021546, 20.460477], [2.936147, 2.920144, 4.105026], [2.9735, 2.9735, 12.283263], [2.992069, 2.99914, 20.408967], [2.947003, 5.82389, 2.090196], [2.986023, 5.933157, 10.236053], [2.968985, 5.945888, 18.430646], [-0.006836, 2.797486, 2.161261], [0.031465, 2.928679, 10.236053], [0.003258, 2.922067, 18.372003], [2.954077, -0.012105, 6.157386], [2.960977, 0.013843, 14.330474], [5.907081, 2.99114, 6.168611], [5.915535, 3.018321, 14.330474], [5.908079, 3.06028, 22.292094], [1.329917, 1.645099, 23.89087], [1.030919, 1.872322, 32.00553], [1.114341, 1.886863, 39.949865], [4.001323, 1.044667, 24.645254], [4.004419, 1.101178, 32.922461], [4.315405, 1.369212, 41.075232], [4.22161, 1.140696, 0.23613], [1.968711, 4.908692, 24.319765], [1.942581, 4.845822, 32.00553], [1.986958, 4.884196, 39.961016], [4.812426, 4.050089, 25.027606], [4.916081, 4.074678, 32.922461], [4.998504, 4.094894, 40.766616], [4.764159, 4.144832, 0.356154], [0.711151, 0.218265, 26.475354], [0.801271, 0.243866, 34.452931], [0.769636, 0.261567, 42.431697], [2.309681, 3.365215, 26.542184], [2.172229, 3.217366, 34.452931], [2.265557, 3.32384, 42.375758], [1.119997, 1.905427, 28.952827], [1.030919, 1.872322, 36.900333], [1.205393, 1.804904, 45.049048], [4.331048, 1.419801, 27.823742], [4.004419, 1.101178, 35.983401], [3.969119, 1.037081, 44.197971], [1.978267, 4.90779, 28.958991], [1.942581, 4.845822, 36.900333], [2.004825, 4.942184, 44.620285], [4.990146, 4.113997, 28.140186], [4.916081, 4.074678, 35.983401], [4.743217, 4.160341, 43.775115], [5.581346, 5.638688, 22.447036], [5.14306, 5.727813, 30.476613], [5.145729, 5.703134, 38.430803], [5.290455, 5.730008, 46.37168], [3.79431, 2.756212, 30.495288], [3.774771, 2.729634, 38.430803], [3.630355, 2.648395, 46.391957], [-0.052325, -0.051442, 24.484944], [0.0, 0.0, 32.463995], [0.028772, 0.045712, 40.427805], [2.967469, 2.999086, 24.516327], [2.9735, 2.9735, 32.463995], [3.002129, 2.982606, 40.410464], [2.994086, 2.957401, 0.05255], [0.001585, 0.072294, 28.488912], [0.0, 0.0, 36.441867], [0.033486, -0.01743, 44.397137], [3.005772, 3.003734, 28.517446], [2.9735, 2.9735, 36.441867], [2.950041, 2.996286, 44.392396], [2.81755, 5.615567, 26.314395], [2.999707, 5.735853, 34.452931], [2.922352, 5.611421, 42.573912], [5.81131, 2.790198, 26.640059], [5.920793, 2.762353, 34.452931], [5.823723, 2.788236, 42.285106], [2.799829, 0.49749, 22.700636], [2.919374, 0.21533, 30.524912], [2.947293, 0.211147, 38.430803], [3.105226, 0.403535, 46.229844], [0.026723, 3.224836, 30.4611], [0.026207, 3.184647, 38.430803], [0.110434, 3.064219, 46.662968]]}}, "run_times": ["r²SCAN relaxation of a strained layer in the DFT code, 4 runs (20 atoms): 51 to 140 s each on 16 vCPUs (Intel Xeon).", "r²SCAN bands and permittivity of a strained layer in the DFT code, 2 runs (20 atoms): 124 to 288 s each on 16 vCPUs (Intel Xeon).", "r²SCAN, HSE06, dielectric-dependent hybrid and spin–orbit levels of a strained layer in the DFT code, 2 runs (20 atoms): 161 to 431 s each on 16 vCPUs (Intel Xeon).", "r²SCAN relaxation of the superlattice (120 atoms): 1,093 s on 16 vCPUs (Intel Xeon)."]}